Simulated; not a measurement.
{"formula": "WCrRuPt", "space_group": "Pmmm", "property": "relaxed structure and formation energy", "method": {"name": "r²SCAN", "program": "dft", "known_error": "On magnetic metals in our tests, it missed measured formation enthalpies by 0.08 eV per atom and volumes by 2% on average. Its competing phases and elements may have used any of our builds. Put on one zero, their energies agreed within 0.13 meV per atom in nine of ten, but about one magnetic run in fifty ended in another state."}, "notes": ["A learned potential took the relaxation's first steps, and DFT finished it. No distortion of lower symmetry was looked for, except any that an order of spins or orbitals brings, so the crystal may be unstable against one.", "The values with spin–orbit coupling rest on a further run, with no atom moved and the spins started along c. All the others leave it out.", "The hull is built from a list of measured and predicted phases of these elements, in the same method. Most of those were relaxed by a learned potential and then loosely by DFT, which in a few left the potential's cell as it was.", "In our tests the cohesive energies of 22 transition metals missed by 0.4 eV per atom on average, and a compound carries its elements' errors in proportion.", "The states at the Fermi level are averaged over about 0.1 eV.", "Our list of phases has no other structure of this formula, so none was compared.", "r²SCAN puts the magnetic metals Cr, Fe and Co too low in energy beside many of their compounds, so one that has been made can seem unstable, most of all where that element is among its competing phases. In our tests, the formation energies of CoSb, Co₂P, Zr₂Co, HfCo₂, FeGe, FeSi and Cr₃Si lay about 0.1 to 0.2 eV per atom above measured ones, but those of Pt's alloys with Cr or Fe (CrPt₃, FePt, FePt₃ and Fe₃Pt) lay about as far below.", "r²SCAN can give a metal moments that are too large, or that the real one lacks, and can choose the wrong order."], "values": {"formation_energy_eV_per_atom": -0.109, "energy_above_hull_meV_per_atom": 146, "cohesive_energy_eV_per_atom": 5.97, "band_gap_eV": 0.0, "states_at_fermi_level_per_eV_per_atom": 0.46, "unenhanced_sommerfeld_coefficient_mJ_per_K2_per_mol_of_atoms": 1.1, "density_g_per_cm3": 15.58, "volume_Å3_per_atom": 14.18, "magnetic_order": "antiferromagnetic", "kind_of_order_is_decided_in_this_method": true, "net_moment_μB_per_formula_unit": 0.0, "formation_energy_with_spin_orbit_eV_per_atom": -0.104, "band_gap_with_spin_orbit_eV": 0.0, "states_at_fermi_level_with_spin_orbit_per_eV_per_atom": 0.48, "dimensions_of_bonding": 3, "is_polar": false, "nearest_neighbours_Å": {"Cr–Pt": 2.68, "W–Ru": 2.68}, "neighbours": {"W": "4 Ru at 2.68 Å, 4 Cr at 2.73 Å and 4 Pt at 2.74 Å [cuboctahedron]", "Cr": "4 Pt at 2.68 Å, 4 W at 2.73 Å and 4 Ru at 2.74 Å [cuboctahedron]", "Ru": "4 W at 2.68 Å, 4 Pt at 2.73 Å and 4 Cr at 2.74 Å [cuboctahedron]", "Pt": "4 Cr at 2.68 Å, 4 Ru at 2.73 Å and 4 W at 2.74 Å [cuboctahedron]"}, "shortest_distances_of_other_pairs_Å": {"W–W": 3.77, "Cr–Cr": 3.77, "Ru–Ru": 3.77, "Pt–Pt": 3.77}, "lowest_mixture_of_other_formulas": [{"formula": "CrPt", "space_group": "P4/mmm", "share_of_atoms": 0.5, "formation_energy_eV_per_atom": -0.477, "structure_is_from": "the Materials Project"}, {"formula": "WRu3", "space_group": "P6_3/mmc", "share_of_atoms": 0.333, "formation_energy_eV_per_atom": -0.051, "structure_is_from": "the Materials Project"}, {"formula": "W", "share_of_atoms": 0.167}], "energy_above_that_mixture_meV_per_atom": 146}, "structure": {"cell": {"a": 3.771, "b": 3.799, "c": 3.959}, "sites": [["W", "1a", 0, 0, 0], ["Cr", "1d", 0.5, 0, 0.5], ["Ru", "1f", 0.5, 0.5, 0], ["Pt", "1g", 0, 0.5, 0.5]], "relaxed_in": "r²SCAN", "before_relaxation": {"source": "a calculated one from the Alexandria database", "space_group": "Pmmm", "cell": {"a": 3.791, "b": 3.858, "c": 3.923}, "sites": [["W", "1a", 0, 0, 0], ["Cr", "1d", 0.5, 0, 0.5], ["Ru", "1f", 0.5, 0.5, 0], ["Pt", "1g", 0, 0.5, 0.5]]}}, "notes_on_the_results": {"notes": ["The formation energy is relative to bcc W, antiferromagnetic bcc Cr, hcp Ru and fcc Pt."]}, "run_times": {"relaxation_and_ground_state": ["The learned potential PET-OMat, first guess at the structure, which DFT may not use (4 atoms): 10 s on 4 vCPUs (AMD EPYC).", "r²SCAN single point, 2 runs (4 atoms, spin-polarised): 17 s (150 k-points) and 33 s (700 k-points, light settings) on 4 vCPUs (Intel Xeon).", "r²SCAN relaxation, 6 runs (spin-polarised): from 14 s (8 atoms, 7×7×7 k-mesh, 5 steps) to 41 s (8 atoms, 2,025 k-points, 4 steps) on 16 vCPUs, summing to 2.5 min.", "r²SCAN single point, 13 runs (light settings): from 6 s (4 atoms, 700 k-points) to 31 s (8 atoms, 384 k-points, spin-polarised) on 4 vCPUs (Intel Xeon), summing to 3.9 min.", "r²SCAN single point (8 atoms, 2,025 k-points, spin-polarised): 64 s on 16 vCPUs (Intel Xeon).", "r²SCAN single point with band energies (8 atoms, 2,025 k-points, bands at 280 k-points, spin-polarised): 52 s on 16 vCPUs (Intel Xeon).", "r²SCAN single point with density of states (8 atoms, 6×6×6 k-mesh, 12×12×12 k-mesh for the density of states, spin-polarised): 15 s on 16 vCPUs (Intel Xeon).", "r²SCAN+SOC single point with density of states (8 atoms, 6×6×6 k-mesh, 12×12×12 k-mesh for the density of states): 26 s on 16 vCPUs (AMD EPYC).", "Together these used 1.7 vCPU-hours."]}}